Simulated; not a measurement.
{"formula": "InGa2N3", "space_group": "Cmc2_1", "property": "point defect", "of": {"defect": "C on N's site", "site": ["N", "4a", 0, 0.1926, 0.5935]}, "method": {"name": "HSE06 supercell at one k-point, with the atoms held where r²SCAN left them after a search in PBEsol, and corrected for its size", "program": "VASP 6.6.1, with our DFT code for the band gap and the permittivities, and pydefect 0.10.1 for the correction", "known_error": "Only two deep acceptors' levels were checked, which were 0.06 and 0.13 eV deeper than measured."}, "notes": ["Each charge's spin was chosen at a k-point that splits degenerate levels, and in PBEsol unless another came close there, so a higher one may be the true one. Only the nearest neighbours are listed, so longer bonds may be left out.", "The remaining notes are on the crystal's structure and ground state.", "The gap in r²SCAN is typically 20 to 30% too narrow, by our tests."], "caution": "Some of these results are doubtful; see the notes after them.", "values": {"host_band_gap_eV": 2.16, "stable_charges": [0, -1], "further_charges_may_be_stable": true, "transition_levels": [{"charges": "0/-1", "above_valence_band_eV": 0.87, "below_conduction_band_eV": 1.29}]}, "structure": {"cell": {"a": 9.919, "b": 5.72, "c": 5.335}, "sites": [["In", "4a", 0, 0.1751, 0], ["Ga", "8b", 0.1705, 0.3366, 0.4968], ["N", "4a", 0, 0.1926, 0.5935], ["N", "8b", 0.1804, 0.3467, 0.1304]], "relaxed_in": "r²SCAN", "starting_structure": "a calculated one from the Materials Project"}, "ground_state": {"method": "r²SCAN", "program": "our DFT code", "energy_above_hull_meV_per_atom": 12, "magnetic_order": "none"}, "notes_on_the_results": {"notes": ["Charges from +1 to −1 were calculated, in a supercell of 72 atoms whose images lie 9.9 Å apart. There, at one mean-value k-point, away from Γ, VASP relaxed ten defect structures with PBEsol, and then, with r²SCAN, the best at each charge that the defect held. A relaxation stops, often at its first step in the second functional, once it is predicted to gain under 4 meV more in the first or 8 meV in the second, and that gain is counted. One that runs out of steps may have up to 50 meV left. The size correction (after Kumagai and Oba) uses a static permittivity of 10.6 to 12.0 by axis. Of two sites it is on the one that is lowest at a charge of −1, by 0.10 eV in PBEsol. Its other charges were started only there, and on another site its levels may differ.", "VASP then ran HSE06 on four of the defect's structures and on the perfect cell, with the atoms held. Those are the states that were stable in r²SCAN or might become so, and the hybrid hasn't tested any other charge. The valence-band top is the perfect cell's highest level, moved by r²SCAN's step from its k-point to the true top, and the gap of 2.2 eV is HSE06's by our DFT code.", "A charge of +1 isn't counted, since its last carriers may belong to the host, and stay near the defect only in so small a cell. But it may be a real state of the defect.", "As the Fermi level rises through the gap, the defect's charge seems to go from +1 to 0, then −1. (+1/0) isn't settled, and came out 0.15 eV above the valence-band top and 2.01 eV below the conduction-band bottom. (0/−1) lies 0.87 eV above the valence-band top and 1.29 eV below the conduction-band bottom.", "Counting from the valence-band top, the study from r²SCAN's energies, in the same gap, has (0/−1) at 0.99 eV.", "At a charge of −1, it has 2 Ga at 1.94 Å and 2 In at 2.15 Å, where N had 2 Ga at 1.95 Å and 2 In at 2.17 Å. At a charge of 0, with one unpaired electron and 41% of the atoms' spin on one C, it has 2 Ga at 1.96 Å and 2 In at 2.18 to 2.24 Å, where N had 2 Ga at 1.95 Å and 2 In at 2.17 Å. At a charge of +1, with two unpaired electrons and 33% of the atoms' spin on one C, it has 2 Ga at 1.97 to 2.01 Å and 2 In at 2.21 to 2.25 Å, where N had 2 Ga at 1.95 Å and 2 In at 2.17 Å.", "At a charge of +1, HSE06 leaves a force of 0.8 eV/Å, net of any in the perfect cell, on an atom, so that state might gain up to some tenths of an eV by relaxing."]}, "run_times": {"this_property": ["Our DFT code, r²SCAN single point (12 atoms, 72 k-points): 5 s on 4 vCPUs (Intel Xeon 6975P-C).", "Our DFT code, HSE06 single point (12 atoms, 90 k-points): 46 s on 16 vCPUs (AMD EPYC).", "Our DFT code, r²SCAN single point with band energies (12 atoms, 150 k-points, bands at 4 k-points): 10 s on 4 vCPUs (AMD EPYC 9R45).", "Our DFT code, r²SCAN DFPT Γ-point phonons, permittivity and Born charges with their ground state (12 atoms, 144 k-points, 576-point k-mesh for the density and further k-points of its own for the field's response): 6.2 min on 4 vCPUs (AMD EPYC).", "pydefect, finite-size charge corrections, 16 runs: 2 to 4 s each on 4 vCPUs, summing to 47 s.", "Its runs, timed or not, include those on the perfect crystal, and the semilocal search for the defect's structures."]}}